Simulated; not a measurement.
{"formula": "Mg3ZnTe4", "space_group": "P-43m", "property": "point defect", "of": {"defect": "F on Te's site"}, "method": {"name": "HSE06 supercell at one k-point, with the atoms held where r²SCAN+rVV10 left them after a search in PBEsol, and corrected for its size", "program": "VASP 6.6.1, with our DFT code for the band gap and the permittivities, and pydefect 0.10.1 for the correction", "known_error": "Twenty donors' levels were 0.13 eV from measured ones on average, but the eight deeper than 0.1 eV were 0.3 off and the worst 1.2."}, "notes": ["Only the nearest neighbours are listed, so longer bonds may be left out.", "The remaining notes are on the crystal's structure and ground state.", "The gap in r²SCAN+rVV10 is typically 20 to 30% too narrow, by our tests.", "With spin–orbit coupling a gap in r²SCAN+rVV10 is usually too narrow, so it needn't be nearer the real one than the gap without."], "caution": "Some of these results are doubtful; see the notes after them.", "values": {"host_band_gap_eV": 2.82, "stable_charges": [1, -1], "transition_levels": [{"charges": "+1/-1", "above_valence_band_eV": 2.09, "below_conduction_band_eV": 0.73}]}, "structure": {"cell": {"a": 6.351}, "sites": [["Mg", "3c", 0, 0.5, 0.5], ["Zn", "1a", 0, 0, 0], ["Te", "4e", 0.242, 0.242, 0.242]], "relaxed_in": "r²SCAN+rVV10", "starting_structure": "a calculated one from the Alexandria database"}, "ground_state": {"method": "r²SCAN+rVV10", "program": "our DFT code", "energy_above_hull_meV_per_atom": 15, "magnetic_order": "none"}, "notes_on_the_results": {"notes": ["Charges from +1 to −1 were calculated, in a supercell of 48 atoms whose images lie 11.0 Å apart. There, at one k-point, VASP relaxed ten defect structures with PBEsol, and then, with r²SCAN+rVV10, the best at each charge that the defect held. A relaxation stops, often at its first step in the second functional, once it is predicted to gain under 4 meV more in the first or 8 meV in the second, and that gain is counted. One that runs out of steps may have up to 50 meV left. The size correction (after Kumagai and Oba) uses a static permittivity of 8.0.", "VASP then ran HSE06 on four of the defect's structures and on the perfect cell, with the atoms held. Those are the states that were stable in r²SCAN or might become so, and the hybrid hasn't tested any other charge. The valence-band top is the perfect cell's highest level, moved by r²SCAN's step from its k-point to the true top, and the gap of 2.8 eV is HSE06's by our DFT code. These values leave out spin–orbit coupling, which narrows the ground state's gap by 0.26 eV.", "As the Fermi level rises through the gap, the defect's charge goes from +1 to −1. (+1/−1) lies 2.09 eV above the valence-band top and 0.73 eV below the conduction-band bottom. It takes more than one electron at once (negative U), and there the charge 0 lies 0.37 eV higher.", "Counting from the valence-band top, the study from r²SCAN+rVV10's energies, in the same gap, has (+1/−1) at 1.96 eV.", "At a charge of +1, it has 2 Mg at 1.92 Å, where Te had 1 Zn at 2.66 Å and 3 Mg at 2.78 Å, and lies 1.1 Å off the site, and one Zn atom has moved 0.7 Å away from the defect's site. At a charge of −1, it has 2 Mg at 1.90 Å, where Te had 1 Zn at 2.66 Å and 3 Mg at 2.78 Å, and lies 1.5 Å off the site, and one Zn atom has moved 1.2 Å towards the defect's site.", "HSE06 often makes so wide a gap too narrow, by a few tenths of an eV or, in the widest, by over 2 eV, so levels may lie further from one edge or both than is given, and one just inside the true gap may be missed."]}, "run_times": {"this_property": ["Our DFT code, r²SCAN single point, 2 runs (8 atoms): 4 s (32 k-points) and 30 s (256 k-points) on 4 vCPUs (Intel Xeon).", "Our DFT code, r²SCAN single point with band energies, 3 runs (8 atoms): from 7 s (32 k-points, bands at 4 k-points) to 11 s (32 k-points, bands at 19 k-points) on 4 vCPUs (Intel Xeon), summing to 25 s.", "Our DFT code, HSE06 single point (8 atoms, 32 k-points): 23 s on 16 vCPUs (Intel Xeon).", "Our DFT code, r²SCAN DFPT Γ-point phonons, permittivity and Born charges with their ground state (8 atoms, 54 k-points, 96-point k-mesh for the field's response in a reduced basis): 14 min on 4 vCPUs (Intel Xeon).", "pydefect, finite-size charge corrections, 14 runs: 2 to 3 s each on 4 vCPUs (Intel Xeon), summing to 32 s.", "Its runs, timed or not, include those on the perfect crystal, and the semilocal search for the defect's structures."]}}